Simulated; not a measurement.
{"formula": "Hf3Zr7", "space_group": "Immm", "property": "orbital make-up of the electronic states", "method": {"name": "r²SCAN, with Löwdin's projections of the states", "program": "our DFT code", "known_error": "In our tests on 61 crystals, our DFT code and VASP agreed within 0.05 eV on a centre and 1 point on a share nine times in ten, but another choice of orbitals often changes a share by 10 to 60% of itself, and typically moves a centre by 0.1 eV, or by 0.3 for an early metal's d and 0.7 for a metal's p."}, "notes": ["Our DFT code projects the states on free atoms' orbitals, made orthogonal by Löwdin's method, and our own script averages over energy, so counts and shares are approximate.", "A shell's centre is the mean energy of the middle 80% of its filled states, over all its element's atoms, and its marks are the means around their 10% and 90% points. Its count includes its share of the bonds, so a formally empty shell has one too.", "Energies are from the Fermi level, and states are counted down to −17 eV. A shell may have gaps between its marks, so its centre is a mean and needn't be a level. Weight in a distant band can pull a mark far out, and the centre too.", "Densities of states are of both spins, and are converged to about 5%, except beside narrow peaks and in dips. Those at the Fermi level are averaged over about 0.1 eV, so beside a steep edge they take in its tail.", "The rest of the states lies in shells that aren't named, such as most elements' outer s, or in no orbital, as between the atoms. Most metals' empty p shells aren't projected on, so their neighbours' counts and shares take in part of that weight.", "These states are calculated without spin–orbit coupling, which would split Hf 5d."], "values": {"filled_shells": {"Hf 5d": {"electrons_per_atom": 3.0, "centre_eV": -1.45, "lower_mark_eV": -2.8, "upper_mark_eV": -0.3}, "Zr 4d": {"electrons_per_atom": 3.1, "centre_eV": -1.45, "lower_mark_eV": -2.9, "upper_mark_eV": -0.3}}, "states_at_the_fermi_level_per_eV_per_atom": 1.07, "mean_states_per_eV_per_atom_in_ranges_from_the_fermi_level": {"−1.5 to 0 eV": 1.19, "−0.3 to 0 eV": 1.04, "0 to 0.3 eV": 1.16, "0 to 1.5 eV": 1.25}, "shares_at_the_fermi_level_percent": {"Zr 4d": 62, "Hf 5d": 26, "the rest": 12}, "states_at_the_fermi_level_per_eV_per_atom_of_its_element": {"Hf 5d": 0.92, "Zr 4d": 0.95}}, "structure": {"cell": {"a": 4.917, "b": 6.281, "c": 14.885}, "sites": [["Hf", "2a", 0, 0, 0], ["Hf", "4j", 0.5, 0, 0.2979], ["Zr", "2d", 0.5, 0, 0.5], ["Zr", "4i", 0, 0, 0.2019], ["Zr", "8l", 0, 0.2504, 0.3964]], "relaxed_in": "r²SCAN", "starting_structure": "a calculated one from the Alexandria database"}, "ground_state": {"method": "r²SCAN", "program": "our DFT code", "energy_above_hull_meV_per_atom": 90, "magnetic_order": "none"}, "notes_on_the_results": {"notes": ["Within 1.5 eV of the Fermi level the density of states, per eV and atom and averaged over about 0.1 eV, is highest (1.67) at +1.05 eV. Within 1.5 eV of the Fermi level it is lowest (0.95) at +0.50 eV."]}, "run_times": {"this_property": ["Our DFT code, r²SCAN single point with density of states (10 atoms, 8×8×8 k-mesh, 14×14×14 k-mesh for the density of states): 35 s on 16 vCPUs (AMD EPYC)."]}}